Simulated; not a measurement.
{"material": "amorphous SiO₂/largely crystalline HfO₂ with an oxide layer of 75% Nb and 25% Th", "family": "dipole layers between amorphous silica and largely crystalline hafnia", "design": {"dopant": "Nb", "codopant": "Th", "share": 25}, "added_cations_1e14_per_cm2": {"Nb": 5.44, "Th": 1.81}, "method": "Learned potentials made this structure. NEP89 quenched the two films, and PET-MAD relaxed them, and then, with every mass set to 25 u, melted the middle of the stack at 5000 K, held it at 3200 K for 4.5 ps, cooled it to 1400 K in 9 ps and then to 100 K, and relaxed it. r²SCAN at 500 eV (PAW, Γ point, dipole correction) then relaxed it for up to 12 steps, towards 0.12 eV/Å. Atoms tagged 0 stayed where the potentials put them, and those tagged 2 moved as one body. The undoped stacks' and crystalline oxides' values were calculated beforehand in the DFT code, with the same PAW files. A threshold shift is the vacuum step of a blank, which is the same stack with a layer of HfO₂, less this stack's.", "check_against_measurements": "This method missed its check: for six elements, differences between mean shifts were 0.32 V off, where 0.25 was allowed and predicting no change gives 0.44. That supports a large change's direction, and not its size. The other quantities are unchecked. No measured shift was compared for Nb. No measured shift was compared for Th.", "limits": "There is no silicon channel, gate metal or fixed charge, and the layer was put at the interface by hand. The potentials have no explicit long-range electrostatics. PET-MAD's energies favour large dipoles more than r²SCAN's do, so it probably exaggerates differences between layers. The slab's free faces can set its gap. The melt's height is fixed by an assumed volume for each oxide, which the added thickness mostly repeats.", "note": "This is one small glass. Its step scatters from glass to glass by 0.6 to 1.2 V, depending on the layer, so only the mean of many is a prediction. A state's shares are as the DFT code divides it among the atoms, and another division would give other shares.", "zero_of_the_shifts": "The blank only adds HfO₂ to HfO₂, which should shift nothing, yet its vacuum step lies 0.26 ± 0.05 V from that of the stack with no layer, for an unknown cause. So the zero of these shifts is unsure by about that much, and those from the blank were mostly more negative than the measured ones. This layer's mean shift is negative from the blank and positive from the stack with no layer, so the calculation doesn't show which way it moves a threshold.", "threshold_shift_of_all_cells_V": {"mean": -0.131, "standard_error": 0.058, "cells": 126, "mean_from_the_stack_with_no_layer": 0.15}, "r2SCAN": {"vacuum_step_hafnia_less_silica_eV": -2.11, "slab_gap_eV": 3.138, "highest_filled_state_shares": {"Si": 0.03, "O": 0.96, "Hf": 0.0, "Nb": 0.0, "Th": 0.01}, "lowest_empty_state_shares": {"Si": 0.0, "O": 0.3, "Hf": 0.06, "Nb": 0.63, "Th": 0.0}, "threshold_shift_V": 0.95, "largest_force_left_eV_per_angstrom": 0.101, "dopants": {"Nb": {"effective_coordination_number": 4.85, "oxygen_bond_angstrom": 1.929, "share_of_its_oxygens_on_Si": 0.17, "share_of_its_oxygens_on_Hf": 0.66}, "Th": {"effective_coordination_number": 5.56, "oxygen_bond_angstrom": 2.314, "share_of_its_oxygens_on_Si": 0.27, "share_of_its_oxygens_on_Hf": 0.36}}, "Si_O_Si_bridges": 43, "oxygens_on_one_Si": 10, "O_O_bonds": 0}, "structure_from_the_learned_potentials": {"cell_angstrom": [10.5, 10.5, 30.0], "elements": "Si Si O O Si O Si O Si Si O O O O O O Si O O Si O O Si O O O O O Si O O O O Si O O Si Si O O Si O Si Si O O Si Si O O O O O O Si O O O O O O O Si O O Si O Si Si O O Si O O O O O O Hf O Hf O O O Hf O O O O O O O Hf O O Hf O O O Hf O Hf Hf Hf Hf O Hf O Hf Hf O Hf O O O O O Hf O O Hf Hf O O Hf Hf O O O O O O O O O Hf Hf O O O Hf O Hf Hf O Nb O O O O O O O O Th O Nb Nb O Nb O O Nb O O O O Nb O O Th", "tags": "010100001110000111011110010011111110011000011100010101100011100111101110222111122111211111221222111121221221211221212112212121111211122211211112111111111111111111111111111", "positions_angstrom": [[4.026, 0.804, 6.081], [7.886, 3.864, 11.605], [7.85, 9.579, 5.235], [6.655, 7.429, 9.887], [6.425, 9.243, 5.992], [7.815, 1.216, 8.448], [9.622, 6.257, 5.91], [5.628, 2.714, 8.728], [3.583, 8.581, 9.594], [2.503, 2.628, 10.741], [0.847, 5.953, 11.561], [0.784, 2.546, 5.39], [5.471, 4.987, 5.441], [0.204, 5.222, 5.209], [9.85, 6.064, 7.528], [4.435, 7.613, 8.524], [6.846, 1.963, 9.527], [2.364, 9.579, 9.113], [6.724, 6.075, 7.502], [5.773, 6.655, 8.777], [10.297, 4.481, 9.656], [3.472, 3.682, 10.036], [0.19, 4.489, 11.242], [9.876, 7.841, 5.563], [8.093, 5.905, 5.4], [4.736, 9.412, 10.335], [2.8, 4.302, 5.329], [1.184, 4.244, 7.402], [7.172, 6.83, 11.31], [6.132, 1.012, 10.616], [1.458, 6.378, 9.032], [1.957, 1.675, 9.545], [6.875, 3.292, 12.706], [4.662, 3.989, 9.012], [5.327, 5.32, 9.581], [3.598, 0.368, 7.614], [8.024, 10.09, 8.358], [1.336, 7.094, 10.496], [6.214, 6.898, 12.608], [4.524, 2.376, 5.925], [1.084, 0.961, 5.693], [5.212, 10.276, 5.608], [9.383, 9.387, 5.804], [9.338, 8.827, 10.968], [9.425, 4.044, 12.132], [3.333, 1.872, 11.868], [1.238, 4.073, 5.79], [2.177, 0.593, 8.403], [4.113, 4.438, 7.582], [3.883, 1.629, 14.467], [6.049, 7.687, 5.594], [2.835, 7.65, 10.722], [2.629, 0.649, 5.212], [8.452, 9.52, 9.794], [5.603, 10.21, 11.41], [6.734, 9.429, 7.594], [9.28, 9.691, 7.41], [1.032, 0.646, 7.281], [7.863, 2.92, 10.298], [1.3, 3.353, 11.495], [0.267, 8.301, 10.441], [10.432, 10.447, 5.111], [4.257, 4.004, 6.024], [6.885, 9.506, 12.085], [7.488, 5.294, 11.048], [0.852, 6.457, 15.488], [9.524, 9.858, 12.196], [0.467, 5.274, 8.422], [3.419, 0.842, 13.105], [8.606, 7.524, 11.592], [0.808, 7.737, 14.52], [6.55, 6.152, 5.907], [5.441, 9.87, 24.077], [7.907, 8.451, 22.734], [2.892, 9.994, 24.19], [9.026, 2.938, 20.783], [4.67, 7.691, 15.803], [0.286, 1.286, 22.266], [8.994, 4.789, 20.207], [10.415, 10.021, 24.233], [9.743, 1.447, 23.88], [7.672, 8.316, 18.977], [0.078, 8.209, 22.106], [4.756, 6.512, 19.964], [9.51, 4.784, 23.747], [9.032, 4.484, 17.901], [7.892, 8.392, 14.654], [0.329, 5.166, 19.418], [10.138, 7.717, 19.15], [0.108, 4.979, 22.046], [3.003, 6.651, 24.118], [7.931, 4.599, 22.563], [3.375, 1.309, 20.135], [0.507, 3.11, 24.027], [8.376, 6.476, 24.208], [6.663, 10.055, 22.507], [7.604, 4.775, 14.891], [4.725, 4.774, 14.886], [5.256, 5.058, 22.044], [0.988, 9.714, 14.72], [5.471, 1.395, 22.271], [8.996, 8.549, 20.58], [4.146, 8.333, 23.628], [1.836, 3.106, 22.501], [3.775, 8.489, 20.189], [2.659, 8.36, 22.214], [1.548, 10.057, 22.584], [5.054, 10.468, 17.059], [4.198, 1.147, 23.881], [6.457, 10.09, 18.61], [2.761, 1.193, 18.334], [9.568, 8.126, 23.785], [0.316, 6.536, 24.089], [5.262, 8.447, 21.869], [2.737, 4.898, 22.273], [2.354, 3.122, 20.552], [5.724, 1.837, 24.889], [3.79, 4.743, 20.328], [7.506, 10.16, 20.602], [8.594, 3.056, 24.589], [6.872, 6.425, 22.69], [6.175, 3.279, 18.218], [7.982, 0.966, 23.159], [4.714, 3.1, 19.703], [4.266, 5.034, 23.782], [3.023, 1.501, 16.423], [2.385, 10.042, 20.602], [8.2, 10.146, 17.32], [2.162, 6.79, 20.455], [3.422, 3.111, 23.951], [9.477, 2.5, 15.542], [9.634, 0.044, 14.596], [8.12, 6.594, 20.932], [5.495, 6.863, 24.064], [2.676, 1.242, 22.359], [1.63, 6.561, 22.52], [9.102, 8.201, 17.406], [9.88, 1.651, 18.218], [5.954, 4.39, 24.568], [7.033, 1.565, 18.957], [8.898, 1.239, 19.883], [0.327, 6.89, 17.004], [6.387, 6.547, 18.658], [6.784, 2.904, 23.649], [10.023, 10.192, 20.306], [8.966, 4.179, 16.097], [10.35, 5.229, 15.192], [1.068, 1.092, 15.942], [4.814, 10.334, 19.886], [5.272, 8.346, 18.453], [0.013, 9.464, 16.658], [2.341, 3.418, 16.183], [7.045, 4.748, 19.426], [2.751, 8.177, 18.318], [6.403, 6.641, 14.752], [2.762, 9.834, 15.859], [8.08, 9.884, 13.57], [9.778, 0.847, 16.554], [5.366, 5.243, 17.492], [3.962, 8.89, 16.942], [7.086, 0.754, 14.285], [2.062, 0.014, 13.28], [1.366, 6.455, 18.717], [2.397, 6.058, 15.795], [2.836, 5.22, 18.409], [7.613, 6.86, 16.927], [4.65, 2.843, 16.849], [3.621, 4.703, 16.41], [4.691, 10.444, 12.72], [7.246, 2.956, 16.577], [6.076, 2.73, 14.644]]}, "structure_after_r2SCAN": {"cell_angstrom": [10.5, 10.5, 30.0], "elements": "Si Si O O Si O Si O Si Si O O O O O O Si O O Si O O Si O O O O O Si O O O O Si O O Si Si O O Si O Si Si O O Si Si O O O O O O Si O O O O O O O Si O O Si O Si Si O O Si O O O O O O Hf O Hf O O O Hf O O O O O O O Hf O O Hf O O O Hf O Hf Hf Hf Hf O Hf O Hf Hf O Hf O O O O O Hf O O Hf Hf O O Hf Hf O O O O O O O O O Hf Hf O O O Hf O Hf Hf O Nb O O O O O O O O Th O Nb Nb O Nb O O Nb O O O O Nb O O Th", "tags": "010100001110000111011110010011111110011000011100010101100011100111101110222111122111211111221222111121221221211221212112212121111211122211211112111111111111111111111111111", "positions_angstrom": [[4.026, 0.804, 6.081], [7.925, 3.939, 11.568], [7.85, 9.579, 5.235], [6.72, 7.466, 9.854], [6.425, 9.243, 5.992], [7.815, 1.216, 8.448], [9.622, 6.257, 5.91], [5.628, 2.714, 8.728], [3.598, 8.583, 9.658], [2.542, 2.678, 10.712], [0.818, 5.966, 11.566], [0.784, 2.546, 5.39], [5.471, 4.987, 5.441], [0.204, 5.222, 5.209], [9.85, 6.064, 7.528], [4.455, 7.625, 8.585], [6.839, 1.957, 9.525], [2.402, 9.598, 9.155], [6.724, 6.075, 7.502], [5.803, 6.668, 8.786], [10.328, 4.456, 9.659], [3.448, 3.767, 9.986], [0.218, 4.48, 11.244], [9.876, 7.841, 5.563], [8.093, 5.905, 5.4], [4.742, 9.361, 10.484], [2.8, 4.302, 5.329], [1.184, 4.244, 7.402], [7.251, 6.876, 11.269], [6.118, 0.997, 10.608], [1.422, 6.407, 9.043], [1.997, 1.684, 9.551], [6.854, 3.541, 12.694], [4.683, 4.012, 9.004], [5.392, 5.319, 9.59], [3.598, 0.368, 7.614], [8.024, 10.09, 8.358], [1.317, 7.115, 10.509], [6.26, 6.913, 12.544], [4.524, 2.376, 5.925], [1.084, 0.961, 5.693], [5.212, 10.276, 5.608], [9.383, 9.387, 5.804], [9.365, 8.929, 11.015], [9.456, 4.004, 12.132], [3.477, 2.008, 11.822], [1.238, 4.073, 5.79], [2.177, 0.593, 8.403], [4.113, 4.438, 7.582], [3.963, 1.911, 14.469], [6.049, 7.687, 5.594], [2.823, 7.64, 10.755], [2.629, 0.649, 5.212], [8.472, 9.581, 9.823], [5.601, 10.25, 11.49], [6.734, 9.429, 7.594], [9.28, 9.691, 7.41], [1.032, 0.646, 7.281], [7.832, 2.912, 10.332], [1.342, 3.362, 11.51], [0.285, 8.36, 10.503], [10.432, 10.447, 5.111], [4.257, 4.004, 6.024], [6.898, 9.63, 12.237], [7.684, 5.378, 10.939], [0.842, 6.792, 15.514], [9.558, 9.992, 12.232], [0.467, 5.274, 8.422], [3.497, 1.071, 13.13], [8.613, 7.651, 11.659], [0.776, 8.06, 14.531], [6.55, 6.152, 5.907], [5.386, 10.33, 24.125], [7.851, 8.911, 22.782], [2.836, 10.453, 24.238], [8.969, 3.354, 20.827], [4.742, 8.01, 15.875], [0.258, 1.78, 22.342], [8.956, 5.212, 20.269], [10.359, 10.481, 24.281], [9.687, 1.907, 23.928], [7.628, 8.695, 18.978], [0.023, 8.628, 22.161], [4.722, 6.954, 20.021], [9.454, 5.244, 23.796], [9.093, 4.833, 18.013], [7.992, 8.749, 14.804], [0.274, 5.714, 19.537], [10.12, 8.254, 19.125], [0.064, 5.408, 22.114], [2.947, 7.111, 24.166], [7.876, 5.059, 22.612], [3.32, 1.76, 20.171], [0.451, 3.57, 24.075], [8.32, 6.936, 24.256], [6.607, 10.515, 22.555], [7.651, 5.136, 14.867], [4.779, 5.13, 14.951], [5.203, 5.517, 22.104], [0.974, 10.037, 14.71], [5.415, 1.854, 22.32], [8.945, 8.968, 20.594], [4.09, 8.793, 23.677], [1.78, 3.566, 22.549], [3.738, 8.949, 20.229], [2.603, 8.82, 22.262], [1.492, 10.516, 22.632], [5.009, 10.85, 17.064], [4.142, 1.607, 23.929], [6.429, 10.506, 18.63], [2.766, 1.623, 18.356], [9.513, 8.586, 23.833], [0.26, 6.996, 24.137], [5.202, 8.91, 21.923], [2.681, 5.358, 22.322], [2.294, 3.57, 20.599], [5.668, 2.297, 24.937], [3.698, 5.21, 20.357], [7.428, 10.55, 20.616], [8.538, 3.516, 24.637], [6.816, 6.885, 22.739], [6.126, 3.699, 18.298], [7.926, 1.426, 23.207], [4.655, 3.565, 19.767], [4.21, 5.494, 23.831], [3.084, 1.848, 16.442], [2.342, 10.496, 20.65], [8.192, 10.546, 17.375], [2.156, 7.239, 20.507], [3.367, 3.571, 24.0], [9.428, 2.86, 15.673], [9.678, 0.466, 14.588], [8.13, 7.035, 21.018], [5.439, 7.323, 24.113], [2.62, 1.702, 22.408], [1.574, 7.02, 22.568], [9.036, 8.577, 17.372], [9.933, 1.966, 18.304], [5.899, 4.849, 24.617], [7.001, 1.981, 18.981], [8.862, 1.656, 19.927], [0.302, 7.249, 17.024], [6.32, 6.958, 18.665], [6.728, 3.364, 23.698], [9.961, 10.645, 20.533], [8.951, 4.564, 16.202], [10.359, 5.548, 15.243], [1.108, 1.444, 15.99], [4.766, 10.795, 19.906], [5.226, 8.782, 18.514], [-0.012, 9.803, 16.632], [2.384, 3.757, 16.177], [7.027, 5.204, 19.454], [2.722, 8.589, 18.352], [6.465, 6.989, 14.703], [2.749, 10.142, 15.87], [8.144, 10.193, 13.618], [9.851, 1.204, 16.611], [5.262, 5.619, 17.592], [3.96, 9.232, 16.948], [7.116, 1.082, 14.262], [2.086, 0.344, 13.322], [1.331, 6.936, 18.752], [2.401, 6.428, 15.804], [2.752, 5.647, 18.44], [7.602, 7.135, 16.965], [4.67, 3.195, 16.899], [3.62, 5.076, 16.432], [4.688, 10.544, 12.801], [7.209, 3.492, 16.651], [6.127, 3.082, 14.668]]}, "run_times": ["melt and quench of 2 cells with the learned potential PET-MAD, 64 runs (171 atoms): 2,318 to 5,538 s each on 4 vCPUs (AMD EPYC, Intel Xeon).", "r²SCAN relaxation, 128 runs (171 atoms): 137 to 704 s each on 16 vCPUs (AMD EPYC, Intel Xeon).", "HSE06 single point, 4 runs (171 atoms): 494 to 1,164 s each on 16 vCPUs (AMD EPYC, Intel Xeon)."]}